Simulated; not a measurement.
{"formula": "MgSiN2", "space_group": "I-42d", "property": "elastic stiffness", "method": {"name": "r²SCAN, from the stresses under strains of about 1% with the atoms relaxed, at 0 K", "program": "dft", "known_error": "In our tests of r²SCAN on semiconductors and insulators without moments, the bulk modulus was typically 6% from the measured one (167 crystals), and the shear modulus 4%, mostly too high (57)."}, "notes": ["The constants are the independent ones, in Voigt's notation, with x along a and y in the plane of a and b.", "The first three moduli are a polycrystal's, as Hill's means of Reuss's and Voigt's bounds, and they give the sound speeds and the Debye temperature. The hydrostatic bulk modulus is a single crystal's, in the limit of zero pressure. The minimum conductivity is Cahill's estimate of what vibrations alone would carry in the same solid fully disordered, at high temperature, and isn't the crystal's.", "An elastically stable crystal can still have unstable vibrations.", "The remaining notes are on the crystal's structure and ground state.", "The gap in r²SCAN is typically 20 to 30% too narrow, by our tests."], "caution": "Some of these results are doubtful; see the notes after them.", "structure": {"cell": {"a": 4.592, "c": 8.012}, "sites": [["Mg", "4a", 0, 0, 0], ["Si", "4b", 0, 0, 0.5], ["N", "8d", 0.3126, 0.25, 0.125]], "relaxed_in": "r²SCAN", "starting_structure": "a calculated one from the Materials Project"}, "values": {"bulk_modulus_GPa": 188, "shear_modulus_GPa": 107, "young_modulus_GPa": 269, "poisson_ratio": 0.26, "elastically_stable": true, "elastic_constants_GPa": {"C11": 326, "C12": 97.6, "C13": 161, "C33": 212, "C44": 182, "C66": 122}, "density_g_per_cm3": 3.16, "hydrostatic_bulk_modulus_GPa": 187, "bulk_modulus_bounds_GPa": [187, 189], "shear_modulus_bounds_GPa": [86.7, 127], "universal_anisotropy_index": 2.3, "bulk_over_shear_modulus": 1.76, "young_moduli_along_x_y_z_GPa": [201, 201, 90.2], "linear_compressibilities_along_x_y_z_per_TPa": [1.35, 1.35, 2.66], "longitudinal_sound_speed_km_per_s": 10.2, "transverse_sound_speed_km_per_s": 5.81, "mean_sound_speed_km_per_s": 6.46, "debye_temperature_K": 877, "minimum_lattice_thermal_conductivity_W_per_m_K": 2.5}, "measured": ["Measured on MgSiN2 (Pna21): Debye temperature 900 K (polycrystal, from elastic constants).", "Measured on MgSiN2 (Pna21): Poisson's ratio 0.246 (powder).", "Measured on MgSiN2 (Pna21): Poisson's ratio 0.237 (ceramic).", "Measured on MgSiN2 (Pna21): Young's modulus 281 GPa (ceramic).", "Measured on MgSiN2 (Pna21): Young's modulus 281 GPa (powder).", "Measured on MgSiN2 (Pna21): bulk modulus 184 GPa (powder).", "Measured on MgSiN2 (Pna21): density 3140 kg/m³ (ceramic, 300 K).", "Measured on MgSiN2 (Pna21): density 3.12 g/cm³ (X-ray density, X-ray powder diffraction).", "Measured on MgSiN2 (Pna21): longitudinal speed of sound 10.33 km/s (polycrystal).", "Measured on MgSiN2 (Pna21): mean speed of sound 6.65 km/s (polycrystal).", "Measured on MgSiN2 (Pna21): shear modulus 113 GPa (powder).", "Measured on MgSiN2 (Pna21): transverse speed of sound 5.99 km/s (polycrystal)."], "ground_state": {"method": "r²SCAN", "program": "dft", "energy_above_hull_meV_per_atom": 33, "magnetic_order": "none"}, "notes_on_the_results": {"notes": ["The crystal is so anisotropic that its polycrystal's shear modulus, and what follows from that, is only a rough guide.", "The remaining notes are on the crystal's structure and ground state.", "The crystal lies 33 meV per atom above another structure of this formula, one from the Materials Project in space group Pna2_1."]}, "run_times": {"this_property": ["r²SCAN relaxation in a fixed cell for the elastic constants, 4 runs (8 atoms, 200 k-points, 4 steps): 17 to 25 s each on 4 vCPUs (AMD EPYC), summing to 82 s."]}}